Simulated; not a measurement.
{"formula": "SrRhInSn", "space_group": "R3m", "property": "electric field gradients and quadrupole couplings", "method": {"name": "r²SCAN", "program": "dft", "known_error": "In our tests on 74 crystals, 83 quadrupole couplings of various elements lay typically 10% from the measured ones, and within 25% four times in five, though small ones can be far off."}, "notes": ["The gradients are for atoms at rest. Vzz is the tensor's principal value of largest size. A coupling is the size of eQVzz/h, for the isotope's tabulated quadrupole moment Q (Stone, IAEA, INDC(NDS)-0833, 2021).", "Spin–orbit coupling is left out, which can move the gradients at and beside In and Sn. In our tests it moved some heavy elements' by next to nothing, and Bi's in Bi₂Se₃ by over half."], "caution": "Some of these results are doubtful; see the notes after them.", "structure": {"cell": {"a": 4.595, "c": 17.294}, "sites": [["Sr", "3a", 0, 0, 0], ["Rh", "3a", 0, 0, 0.1783], ["In", "3a", 0, 0, 0.5464], ["Sn", "3a", 0, 0, 0.7946]], "relaxed_in": "r²SCAN", "starting_structure": "a calculated one from the Alexandria database"}, "values": {"sites": {"Sr": {"Vzz_1e21_V_per_m2": -5.47, "asymmetry": 0.0, "isotope": "87Sr", "quadrupole_coupling_size_MHz": 40.4, "highest_NQR_line_MHz": 6.73}, "Rh": {"Vzz_1e21_V_per_m2": 6.85, "asymmetry": 0.0}, "In": {"Vzz_1e21_V_per_m2": 17.3, "asymmetry": 0.0, "Vzz_axis": "along c", "isotope": "115In", "quadrupole_coupling_size_MHz": 324, "highest_NQR_line_MHz": 54.0}, "Sn": {"Vzz_1e21_V_per_m2": 6.94, "asymmetry": 0.0}}}, "ground_state": {"method": "r²SCAN", "program": "dft", "energy_above_hull_meV_per_atom": 101, "magnetic_order": "none"}, "notes_on_the_results": {"notes": ["By Löwdin's projections, In's p orbital along the axis of Vzz holds 0.66 electrons, and the two across it 0.74 each on average. These counts move charge from anions to cations, so they compare only between sites with like neighbours, and to about 0.03 electron. In our tests an imbalance of under 0.2 electron followed the gradient poorly.", "At Sr, Rh and Sn, a coarser mesh of k-points may change the gradient by up to a quarter, or by 0.04 × 10²¹ V/m² where it is small."]}, "run_times": {"this_property": ["r²SCAN single point with electric field gradients, 2 runs (4 atoms): 15 s (5,324 k-points) and 31 s (12,348 k-points) on 16 vCPUs (AMD EPYC).", "r²SCAN single point (4 atoms, 2,646 k-points): 35 s on 4 vCPUs (AMD EPYC).", "Together these used 15 vCPU-minutes."]}}